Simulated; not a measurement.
{"formula": "Li2PbGeTe4", "space_group": "Cm", "property": "Bader charges", "method": {"name": "r²SCAN+rVV10, with Bader's analysis of the density", "program": "our DFT code", "known_error": "In our tests on over 100 crystals, our DFT code's and VASP's mean charges of an element differed by 0.01 e in the median, and by about 0.3 e at most, in perchlorates, where our DFT code's match a calculation with all the electrons."}, "notes": ["A Bader charge is not an oxidation state: in a salt it's usually smaller, and in an alloy it also counts how the atoms share the space.", "Our own script averages the atoms' charges, and gives any maximum of the density on a bond between two like atoms of a non-metal or metalloid to those atoms.", "The values leave out spin–orbit coupling.", "The remaining notes are on the crystal's structure and ground state.", "The ground state's two gaps alone don't show whether spin–orbit coupling has inverted the bands.", "Without spin–orbit coupling, the gap in r²SCAN+rVV10 of a compound of Pb, Bi or Po can be far wider than the real one, as it is in PbTe and Bi₂Te₃."], "values": {"mean_charges_e": {"Li": 0.88, "Pb": 0.82, "Ge": 0.46, "Te": -0.76}, "mean_basin_volumes_Å3": {"Li": 4.2, "Pb": 29.8, "Ge": 19.1, "Te": 45.8}}, "structure": {"cell": {"a": 8.682, "b": 10.469, "c": 6.817, "beta": 129.08}, "sites": [["Li", "4b", 0, 0.2491, 0], ["Pb", "2a", 0.0505, 0, 0.5623], ["Ge", "2a", 0.4969, 0, 0.4871], ["Te", "2a", 0.1301, 0, 0.0774], ["Te", "2a", 0.5227, 0, 0.8872], ["Te", "4b", 0.1683, 0.2955, 0.4997]], "relaxed_in": "r²SCAN+rVV10", "starting_structure": "a calculated one from the Alexandria database"}, "ground_state": {"method": "r²SCAN+rVV10", "program": "our DFT code", "energy_above_hull_meV_per_atom": 36, "magnetic_order": "none"}, "run_times": {"this_property": ["Our DFT code, r²SCAN+rVV10 single point with Bader charges (8 atoms, 168 k-points): 75 s on 4 vCPUs (Intel Xeon)."]}}